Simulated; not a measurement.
{"material": "amorphous SiO₂/largely crystalline HfO₂ with an oxide layer of Y", "family": "dipole layers between amorphous silica and largely crystalline hafnia", "design": {"dopant": "Y", "codopant": null, "share": 50}, "added_cations_1e14_per_cm2": {"Y": 7.26}, "method": "Learned potentials made this structure. NEP89 quenched the two films, and PET-MAD relaxed them, and then, with every mass set to 25 u, melted the middle of the stack at 5000 K, held it at 3200 K for 4.5 ps, cooled it to 1400 K in 9 ps and then to 100 K, and relaxed it. r²SCAN at 500 eV (PAW, Γ point, dipole correction) then relaxed it for up to 12 steps, towards 0.12 eV/Å. Atoms tagged 0 stayed where the potentials put them, and those tagged 2 moved as one body. The undoped stacks' and crystalline oxides' values were calculated beforehand in the DFT code, with the same PAW files. A threshold shift is the vacuum step of a blank, which is the same stack with a layer of HfO₂, less this stack's.", "check_against_measurements": "This method missed its check: for six elements, differences between mean shifts were 0.32 V off, where 0.25 was allowed and predicting no change gives 0.44. That supports a large change's direction, and not its size. The other quantities are unchecked. Measured with Y alone, in other stacks: −0.14 V for 0.1 nm of its oxide, and −0.22 V for 0.7 nm (Zheng et al., IEEE Transactions on Electron Devices, 2022).", "limits": "There is no silicon channel, gate metal or fixed charge, and the layer was put at the interface by hand. The potentials have no explicit long-range electrostatics. PET-MAD's energies favour large dipoles more than r²SCAN's do, so it probably exaggerates differences between layers. The slab's free faces can set its gap. The melt's height is fixed by an assumed volume for each oxide, which the added thickness mostly repeats.", "note": "This is one small glass. Its step scatters from glass to glass by 0.6 to 1.2 V, depending on the layer, so only the mean of many is a prediction. A state's shares are as the DFT code divides it among the atoms, and another division would give other shares.", "zero_of_the_shifts": "The blank only adds HfO₂ to HfO₂, which should shift nothing, yet its vacuum step lies 0.26 ± 0.05 V from that of the stack with no layer, for an unknown cause. So the zero of these shifts is unsure by about that much, and those from the blank were mostly more negative than the measured ones.", "threshold_shift_of_all_cells_V": {"mean": -0.468, "standard_error": 0.07, "cells": 128, "mean_from_the_stack_with_no_layer": -0.203}, "r2SCAN": {"vacuum_step_hafnia_less_silica_eV": -2.062, "slab_gap_eV": 3.972, "highest_filled_state_shares": {"Si": 0.03, "O": 0.95, "Hf": 0.0, "Y": 0.02}, "lowest_empty_state_shares": {"Si": 0.0, "O": 0.39, "Hf": 0.61, "Y": 0.0}, "threshold_shift_V": 0.15, "largest_force_left_eV_per_angstrom": 0.09, "dopants": {"Y": {"effective_coordination_number": 5.26, "oxygen_bond_angstrom": 2.258, "share_of_its_oxygens_on_Si": 0.59, "share_of_its_oxygens_on_Hf": 0.53}}, "Si_O_Si_bridges": 38, "oxygens_on_one_Si": 20, "O_O_bonds": 0}, "structure_from_the_learned_potentials": {"cell_angstrom": [10.5, 10.5, 29.0], "elements": "Si Si O O O O Si Si O Si Si Si O O Si O O O O O Si Si Si O Si Si O O Si Si O Si O O O O O Si Si O O O O O O O O O O O Si O Si O O O Si O O O Si O O O O O O O O Si Si O O O O O O O O Hf Hf O Hf Hf O O Hf O O Hf Hf O O O Hf O O O O O O O Hf O O Hf Hf Hf Hf O O Hf Hf O O O Hf Hf O O O O O O Hf O O Hf Hf O O O O Hf O O Hf O O O Hf O Hf O O O O O Y O Y Y O Y Y Y O O O O Y O Y O", "tags": "01010001011101111101010101100000111011110001101110110101101000011001101012222211222222211221121212121111111222211221222111212212121221111122111111111111111111111111", "positions_angstrom": [[0.085, 1.847, 6.164], [1.122, 8.259, 9.265], [5.733, 1.923, 8.826], [0.293, 1.327, 11.6], [9.48, 2.924, 5.533], [9.494, 8.159, 6.104], [8.336, 3.964, 6.16], [0.066, 9.469, 15.215], [6.788, 7.422, 5.874], [4.202, 2.528, 14.824], [6.829, 2.262, 9.966], [1.265, 6.638, 15.049], [6.843, 3.628, 5.585], [3.445, 3.257, 9.595], [4.992, 7.652, 11.084], [4.094, 4.15, 11.874], [8.385, 5.894, 10.466], [0.572, 0.128, 14.18], [8.656, 5.58, 6.055], [7.967, 10.236, 12.51], [0.212, 9.227, 6.455], [0.176, 2.942, 11.339], [4.4, 2.756, 8.431], [1.653, 3.633, 11.526], [8.275, 7.118, 6.536], [8.815, 7.215, 9.619], [1.5, 9.131, 10.555], [4.267, 8.167, 5.092], [3.259, 9.254, 5.843], [3.869, 7.798, 8.211], [1.657, 8.867, 5.732], [5.261, 3.991, 5.846], [7.116, 4.428, 15.042], [5.997, 8.785, 11.808], [3.689, 7.475, 11.992], [4.216, 2.88, 5.221], [2.878, 6.755, 14.915], [6.078, 4.529, 13.783], [8.104, 7.967, 14.592], [4.102, 0.989, 14.377], [1.594, 2.156, 5.615], [10.28, 0.24, 5.968], [2.362, 7.375, 8.639], [4.722, 8.107, 9.554], [0.828, 5.629, 13.831], [8.092, 7.309, 8.156], [6.486, 1.673, 11.389], [2.834, 3.388, 14.858], [8.269, 1.739, 9.392], [3.715, 9.208, 7.413], [7.023, 5.194, 10.983], [8.282, 8.509, 10.449], [5.203, 6.975, 5.772], [5.86, 6.289, 10.941], [8.313, 3.641, 7.74], [7.2, 4.76, 12.578], [7.662, 8.79, 11.901], [0.012, 2.103, 7.765], [10.421, 7.184, 9.573], [4.516, 6.73, 7.211], [3.172, 1.799, 5.892], [5.078, 5.465, 5.146], [3.427, 1.845, 7.503], [3.295, 1.491, 11.609], [10.093, 3.428, 9.904], [3.462, 0.288, 5.335], [4.916, 3.97, 7.458], [0.746, 5.902, 16.391], [6.789, 3.898, 10.096], [9.313, 2.744, 8.634], [3.193, 3.045, 11.175], [0.502, 9.185, 8.073], [9.686, 3.31, 12.592], [4.374, 4.25, 22.095], [1.897, 2.494, 23.852], [4.706, 5.999, 23.906], [9.956, 2.492, 23.907], [1.898, 5.997, 23.853], [0.498, 2.421, 20.242], [1.643, 7.895, 19.808], [3.264, 9.496, 22.379], [7.146, 9.498, 23.851], [5.851, 7.745, 23.481], [0.6, 4.242, 23.482], [4.374, 0.747, 22.096], [1.846, 7.747, 21.894], [0.599, 7.743, 23.481], [4.491, 8.972, 16.483], [8.319, 9.464, 20.238], [0.602, 0.742, 23.482], [8.514, 9.495, 22.379], [5.884, 2.355, 20.096], [2.793, 7.719, 18.198], [9.626, 0.744, 22.094], [1.728, 4.073, 19.798], [7.096, 7.743, 21.894], [5.156, 7.397, 19.253], [1.897, 9.494, 23.852], [8.892, 0.74, 18.38], [7.148, 5.998, 23.854], [5.356, 3.063, 13.715], [3.034, 9.465, 20.241], [7.009, 4.101, 19.809], [0.15, 4.462, 18.576], [7.477, 1.531, 14.668], [4.008, 5.977, 18.345], [9.748, 2.583, 18.66], [3.263, 5.999, 22.38], [5.849, 0.745, 23.482], [4.706, 9.495, 23.906], [7.144, 2.494, 23.851], [4.22, 9.267, 18.383], [9.588, 9.308, 18.424], [9.957, 5.993, 23.904], [1.846, 4.246, 21.896], [8.75, 6.696, 15.372], [8.513, 2.492, 22.38], [8.514, 5.994, 22.379], [4.704, 2.499, 23.908], [8.077, 3.923, 17.987], [0.205, 9.619, 16.794], [9.572, 3.346, 15.756], [9.624, 4.241, 22.096], [6.587, 1.619, 17.782], [3.264, 2.498, 22.379], [7.096, 0.745, 21.895], [8.398, 2.553, 20.25], [5.849, 4.247, 23.483], [7.256, 2.732, 16.232], [7.094, 4.247, 21.896], [2.638, 5.959, 20.169], [1.846, 0.748, 21.894], [9.625, 7.744, 22.092], [7.013, 7.873, 19.739], [8.073, 7.942, 18.024], [7.91, 5.989, 20.083], [7.148, 0.838, 19.635], [6.546, 8.249, 14.788], [4.375, 7.747, 22.093], [9.956, 9.493, 23.906], [1.861, 0.865, 19.656], [3.057, 2.546, 20.2], [4.811, 7.406, 15.339], [0.774, 8.127, 14.685], [8.951, 9.336, 14.928], [5.954, 9.761, 19.305], [5.07, 6.142, 16.726], [0.608, 9.758, 19.666], [4.532, 2.515, 18.361], [1.038, 1.941, 17.871], [9.281, 6.017, 17.615], [1.295, 3.646, 16.392], [8.257, 7.664, 12.958], [9.191, 4.849, 14.083], [9.281, 1.19, 13.424], [5.916, 0.756, 13.144], [5.309, 4.615, 19.012], [5.071, 5.758, 13.898], [5.091, 2.831, 16.183], [3.39, 0.614, 18.299], [2.995, 5.589, 12.897], [10.457, 7.4, 18.901], [1.893, 10.48, 12.129], [2.841, 4.236, 18.031]]}, "structure_after_r2SCAN": {"cell_angstrom": [10.5, 10.5, 29.0], "elements": "Si Si O O O O Si Si O Si Si Si O O Si O O O O O Si Si Si O Si Si O O Si Si O Si O O O O O Si Si O O O O O O O O O O O Si O Si O O O Si O O O Si O O O O O O O O Si Si O O O O O O O O Hf Hf O Hf Hf O O Hf O O Hf Hf O O O Hf O O O O O O O Hf O O Hf Hf Hf Hf O O Hf Hf O O O Hf Hf O O O O O O Hf O O Hf Hf O O O O Hf O O Hf O O O Hf O Hf O O O O O Y O Y Y O Y Y Y O O O O Y O Y O", "tags": "01010001011101111101010101100000111011110001101110110101101000011001101012222211222222211221121212121111111222211221222111212212121221111122111111111111111111111111", "positions_angstrom": [[0.085, 1.847, 6.164], [1.114, 8.241, 9.246], [5.733, 1.923, 8.826], [0.284, 1.338, 11.546], [9.48, 2.924, 5.533], [9.494, 8.159, 6.104], [8.336, 3.964, 6.16], [0.074, 9.472, 15.149], [6.788, 7.422, 5.874], [4.25, 2.535, 14.802], [6.837, 2.257, 9.958], [1.266, 6.65, 14.988], [6.843, 3.628, 5.585], [3.437, 3.235, 9.596], [5.009, 7.645, 11.066], [4.105, 4.137, 11.856], [8.386, 5.896, 10.45], [0.56, 0.132, 14.109], [8.656, 5.58, 6.055], [7.981, 10.221, 12.504], [0.212, 9.227, 6.455], [0.181, 2.954, 11.309], [4.4, 2.756, 8.431], [1.663, 3.62, 11.523], [8.275, 7.118, 6.536], [8.826, 7.208, 9.603], [1.484, 9.092, 10.551], [4.267, 8.167, 5.092], [3.259, 9.254, 5.843], [3.869, 7.798, 8.211], [1.657, 8.867, 5.732], [5.261, 3.991, 5.846], [7.129, 4.436, 14.991], [6.033, 8.754, 11.789], [3.719, 7.488, 12.0], [4.216, 2.88, 5.221], [2.874, 6.789, 14.845], [6.085, 4.527, 13.735], [8.126, 7.962, 14.569], [4.16, 0.985, 14.404], [1.594, 2.156, 5.615], [10.28, 0.24, 5.968], [2.362, 7.375, 8.639], [4.721, 8.12, 9.548], [0.838, 5.607, 13.798], [8.092, 7.309, 8.156], [6.518, 1.668, 11.388], [2.876, 3.391, 14.824], [8.28, 1.734, 9.391], [3.715, 9.208, 7.413], [7.023, 5.192, 10.946], [8.326, 8.512, 10.437], [5.203, 6.975, 5.772], [5.842, 6.267, 10.894], [8.313, 3.641, 7.74], [7.206, 4.768, 12.54], [7.694, 8.776, 11.884], [0.012, 2.103, 7.765], [10.431, 7.15, 9.548], [4.516, 6.73, 7.211], [3.172, 1.799, 5.892], [5.078, 5.465, 5.146], [3.427, 1.845, 7.503], [3.301, 1.478, 11.628], [10.098, 3.455, 9.886], [3.462, 0.288, 5.335], [4.916, 3.97, 7.458], [0.773, 5.932, 16.345], [6.795, 3.89, 10.073], [9.313, 2.744, 8.634], [3.201, 3.024, 11.176], [0.502, 9.185, 8.073], [9.694, 3.325, 12.558], [4.436, 4.301, 22.023], [1.96, 2.546, 23.78], [4.769, 6.051, 23.834], [10.019, 2.543, 23.835], [1.96, 6.048, 23.781], [0.558, 2.459, 20.181], [1.707, 7.947, 19.738], [3.326, 9.548, 22.307], [7.209, 9.549, 23.779], [5.914, 7.797, 23.409], [0.662, 4.293, 23.41], [4.436, 0.799, 22.024], [1.909, 7.798, 21.822], [0.662, 7.794, 23.409], [4.519, 8.977, 16.407], [8.386, 9.516, 20.168], [0.665, 0.794, 23.41], [8.577, 9.546, 22.307], [5.952, 2.405, 20.03], [2.844, 7.765, 18.134], [9.689, 0.795, 22.022], [1.784, 4.116, 19.727], [7.159, 7.794, 21.822], [5.222, 7.444, 19.158], [1.96, 9.546, 23.78], [8.95, 0.787, 18.297], [7.21, 6.049, 23.782], [5.379, 3.057, 13.673], [3.099, 9.51, 20.172], [7.063, 4.153, 19.744], [0.195, 4.498, 18.521], [7.5, 1.542, 14.63], [4.058, 6.018, 18.281], [9.806, 2.621, 18.604], [3.325, 6.05, 22.308], [5.912, 0.797, 23.41], [4.768, 9.547, 23.834], [7.207, 2.546, 23.779], [4.286, 9.309, 18.299], [9.649, 9.352, 18.357], [10.02, 6.044, 23.832], [1.909, 4.297, 21.824], [8.771, 6.699, 15.353], [8.576, 2.544, 22.308], [8.576, 6.045, 22.307], [4.766, 2.55, 23.836], [8.118, 3.961, 17.933], [0.267, 9.637, 16.722], [9.588, 3.351, 15.714], [9.686, 4.293, 22.024], [6.622, 1.638, 17.721], [3.326, 2.549, 22.307], [7.159, 0.796, 21.823], [8.461, 2.602, 20.185], [5.911, 4.298, 23.411], [7.315, 2.754, 16.179], [7.156, 4.298, 21.824], [2.697, 6.004, 20.106], [1.909, 0.799, 21.822], [9.687, 7.796, 22.02], [7.069, 7.93, 19.669], [8.131, 7.994, 17.965], [7.979, 6.038, 20.014], [7.205, 0.882, 19.554], [6.564, 8.236, 14.74], [4.438, 7.799, 22.021], [10.019, 9.544, 23.834], [1.927, 0.911, 19.582], [3.119, 2.598, 20.134], [4.813, 7.413, 15.251], [0.741, 8.12, 14.597], [8.952, 9.338, 14.923], [6.016, 9.798, 19.245], [5.065, 6.148, 16.634], [0.676, 9.81, 19.585], [4.586, 2.571, 18.303], [1.106, 1.991, 17.823], [9.324, 6.056, 17.585], [1.333, 3.683, 16.326], [8.299, 7.657, 12.94], [9.19, 4.862, 14.037], [9.276, 1.213, 13.372], [5.929, 0.733, 13.13], [5.359, 4.671, 18.966], [5.068, 5.749, 13.853], [5.142, 2.882, 16.143], [3.463, 0.659, 18.242], [2.988, 5.583, 12.84], [10.516, 7.452, 18.85], [1.863, 10.467, 12.077], [2.885, 4.278, 17.966]]}, "run_times": ["melt and quench of 2 cells with the learned potential PET-MAD, 64 runs (164 atoms): 2,638 to 8,267 s each on 4 vCPUs (AMD EPYC, Intel Xeon).", "r²SCAN relaxation, 128 runs (164 atoms): 107 to 719 s each on 16 vCPUs (AMD EPYC, Intel Xeon).", "HSE06 single point, 4 runs (164 atoms): 399 to 619 s each on 16 vCPUs (AMD EPYC, Intel Xeon)."]}